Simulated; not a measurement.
{"formula": "Ti3Bi", "space_group": "P2_1/m", "property": "relaxed structure and formation energy", "method": {"name": "r²SCAN", "program": "dft", "known_error": "On compounds other than oxides and halides in our tests, it missed measured formation enthalpies by 0.06 eV per atom and volumes by 1.6% on average. Its competing phases and elements may have used any of our builds. Put on one zero, their energies agreed within 0.13 meV per atom in nine of ten, but about one magnetic run in fifty ended in another state."}, "notes": ["A learned potential took the relaxation's first steps, and DFT finished it. No distortion of lower symmetry was looked for, except any that an order of spins or orbitals brings, so the crystal may be unstable against one.", "The values with spin–orbit coupling rest on a further run, with no atom moved and the spins started along c. All the others leave it out. In our tests on four compounds of Pb, formation energies lay 0.12 eV per atom below measured enthalpies on average without the coupling, and 0.03 below with it.", "The hull is built from a list of measured and predicted phases of these elements, in the same method. Most of those were relaxed by a learned potential and then loosely by DFT, which in a few left the potential's cell as it was.", "In our tests the cohesive energies of 22 transition metals missed by 0.4 eV per atom on average, and a compound carries its elements' errors in proportion.", "Without spin–orbit coupling, which lowers free atoms of Tl, Pb, Bi and Po, the cohesive energy is too high.", "The states at the Fermi level are averaged over about 0.1 eV.", "A label such as Ti1 counts that element's sites, in the structure's order.", "The formation energy is relative to ω-Ti (lower in r²SCAN than its usual form) and rhombohedral Bi.", "r²SCAN can give a metal moments that are too large, or that the real one lacks, and can choose the wrong order."], "structure": {"cell": {"a": 5.424, "b": 4.781, "c": 5.873, "beta": 96.73}, "sites": [["Ti", "2e", 0.1269, 0.25, 0.4501], ["Ti", "2e", 0.153, 0.25, 0.9562], ["Ti", "2e", 0.6572, 0.25, 0.2235], ["Bi", "2e", 0.6504, 0.25, 0.7301]], "relaxed_in": "r²SCAN", "before_relaxation": {"source": "a calculated one from the Open Quantum Materials Database", "space_group": "Pmmn", "origin_choice": 2, "cell": {"a": 4.816, "b": 5.806, "c": 5.309}, "sites": [["Ti", "2a", 0.25, 0.25, 0.1761], ["Ti", "4e", 0.25, 0.5001, 0.6375], ["Bi", "2b", 0.25, 0.75, 0.1478]]}}, "values": {"formation_energy_eV_per_atom": -0.158, "energy_above_hull_meV_per_atom": 31, "cohesive_energy_eV_per_atom": 4.24, "band_gap_eV": 0.0, "states_at_fermi_level_per_eV_per_atom": 1.02, "unenhanced_sommerfeld_coefficient_mJ_per_K2_per_mol_of_atoms": 2.4, "density_g_per_cm3": 7.74, "volume_Å3_per_atom": 18.9, "magnetic_order": "antiferromagnetic", "kind_of_order_is_decided_in_this_method": true, "net_moment_μB_per_formula_unit": 0.0, "formation_energy_with_spin_orbit_eV_per_atom": -0.126, "band_gap_with_spin_orbit_eV": 0.0, "states_at_fermi_level_with_spin_orbit_per_eV_per_atom": 1.02, "dimensions_of_bonding": 3, "is_polar": false, "nearest_neighbours_Å": {"Ti–Ti": 2.73, "Ti–Bi": 2.89}, "neighbours": {"Ti1": "8 Ti at 2.73 to 3.31 Å and 4 Bi (2 at 2.93, 1 at 3.11 and 1 at 3.22 Å)", "Ti2": "8 Ti at 2.85 to 3.27 Å and 4 Bi (1 at 2.89, 2 at 3.13 and 1 at 3.14 Å)", "Ti3": "8 Ti at 2.73 to 3.31 Å and 4 Bi (1 at 2.89, 2 at 2.95 and 1 at 2.98 Å)", "Bi": "12 Ti at 2.89 to 3.22 Å [distorted anticuboctahedron]"}, "shortest_distances_of_other_pairs_Å": {"Bi–Bi": 3.83}, "lowest_mixture_of_other_formulas": [{"formula": "Ti2Bi", "space_group": "I4/mmm", "share_of_atoms": 0.75, "formation_energy_eV_per_atom": -0.248, "structure_is_from": "the Materials Project"}, {"formula": "Ti", "share_of_atoms": 0.25}], "energy_above_that_mixture_meV_per_atom": 29}, "measured": ["Measured on Ti3Bi (phase not stated): band gap 0 eV (a metal, no gap)."], "notes_on_the_results": {"notes": ["The crystal's relaxation began in space group Pmmn with 8 atoms in the primitive cell, and didn't keep that symmetry.", "The crystal lies 31 meV per atom above another structure of this formula, one from our own calculations in space group C2/m. That structure has a formation energy of −0.189 eV per atom and 18.9 Å³ per atom, and is listed with 8 atoms in its primitive cell. On its own mesh of k-points, that structure's gap is zero in r²SCAN (a full calculation may find another magnetic order, and a gap that differs by about 1 eV)."]}, "run_times": {"relaxation_and_ground_state": ["The learned potential PET-MAD, first guess at the structure, which DFT may not use (8 atoms): 19 s on 4 vCPUs (Intel Xeon).", "r²SCAN single point, 10 runs (8 atoms): from 11 s (216 k-points, light settings) to 40 s (240 k-points, spin-polarised, light settings) on 4 vCPUs (Intel Xeon), summing to 4.2 min.", "r²SCAN single point, 20 runs (spin-polarised): from 5 s (16 atoms, 120 k-points, light settings) to 1.9 min (16 atoms, 294 k-points) on 16 vCPUs, summing to 13 min.", "r²SCAN relaxation, 11 runs (spin-polarised): from 22 s (16 atoms, 120 k-points, 2 steps) to 77 s (16 atoms, 128 k-points, 9 steps) on 16 vCPUs, summing to 7.7 min.", "r²SCAN single point, 3 runs (8 atoms, spin-polarised): from 3.8 min (72 k-points) to 6.8 min (240 k-points, light settings) on 4 vCPUs (Intel Xeon), summing to 15 min.", "r²SCAN single point with band energies (16 atoms, 294 k-points, bands at 226 k-points, spin-polarised): 63 s on 16 vCPUs (Intel Xeon).", "r²SCAN single point with density of states (16 atoms, 64 k-points, 512-point k-mesh for the density of states, spin-polarised): 63 s on 16 vCPUs (Intel Xeon).", "r²SCAN+SOC single point with density of states (16 atoms, 64 k-points, 512-point k-mesh for the density of states): 66 s on 16 vCPUs (AMD EPYC).", "Together these used 7.6 vCPU-hours."]}}